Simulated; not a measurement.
{"formula": "CrPd4CuGa2", "space_group": "P4/mmm", "property": "magnetocrystalline anisotropy and orbital moments", "method": {"name": "r²SCAN with spin–orbit coupling, in the projected form, by second variation, summed by tetrahedra", "program": "dft", "known_error": "On 20 ferromagnetic metals in our tests, given their measured structures and orders, it had the measured easy direction for 16 and the anisotropy constant within a factor of two for 10, but another order can reverse its sign. r²SCAN has no unique form for spins that can tilt. On 60 random magnets with small cells, in the DFT code but with smearing, older PAW data and coarser k-meshes, the spin–orbit part in its multicollinear form, which we trust less, differed from the projected form's by a median of 21%, and had the other sign for 6. In the projected form, second variation came within 10% of self-consistent runs for 56 of the 58 of those that had both."}, "notes": ["The anisotropy is for 0 K, and includes the dipolar energy. We haven't tested the orbital moments against measurements.", "An element's sites are numbered as they come in the structure.", "The remaining notes are on the crystal's structure and ground state.", "r²SCAN puts the magnetic metals Cr, Fe and Co too low in energy beside many of their compounds, so one that has been made can seem unstable, most of all where that element is among its competing phases.", "r²SCAN can give a metal moments that are too large, or that the real one lacks, and can choose the wrong order."], "caution": "Some of these results are doubtful; see the notes after them.", "values": {"anisotropy_constant_MJ_per_m3": 0.041, "anisotropy_energy_meV_per_magnetic_atom": 0.029, "easy_axis": "c", "direction_is_clear_of_the_k_point_error": false, "spin_magnetisation_T": 0.47, "orbital_moments_μB": {"spins along c": {"Cr": -0.003, "Pd": 0.007, "Cu": 0.003}, "spins along a": {"Cr": -0.009, "Pd": 0.006, "Cu": 0.005}}}, "structure": {"cell": {"a": 4.037, "c": 6.961}, "sites": [["Cr", "1a", 0, 0, 0], ["Pd", "4i", 0, 0.5, 0.2586], ["Cu", "1d", 0.5, 0.5, 0.5], ["Ga", "1b", 0, 0, 0.5], ["Ga", "1c", 0.5, 0.5, 0]], "relaxed_in": "r²SCAN", "starting_structure": "a calculated one from the Open Quantum Materials Database"}, "ground_state": {"method": "r²SCAN", "program": "dft", "energy_above_hull_meV_per_atom": 38, "magnetic_order": "ferromagnetic"}, "notes_on_the_results": {"notes": ["Spin–orbit coupling is added to the collinear state by second variation. In r²SCAN the spin moments within atomic spheres are Cr 3.62, Pd 0.12, Cu 0.07, Ga1 0.03, Ga2 −0.03 μB.", "The easy axis comes out as c. Spins at right angles to it, along a, cost 0.0292 meV per magnetic atom more, so K = 0.041 MJ/m³, to within about 0.022 from the k-points and how they are summed. K is too near its error, so which direction is easier isn't settled.", "In meV per magnetic atom, the energy along a less that along c is made of +0.054 from spin–orbit coupling in second variation with smearing, +0.004 from removing the smearing and −0.029 from the dipolar fields between the atoms (without a sample's shape). Half the change in each element's spin–orbit energy is Cr −0.201, Pd +0.235, Cu −0.009, Ga +0.033. That splits what two elements cause together equally between them, and would add up to the first part if second order were exact.", "Orbital moments are means over a site's atoms, projected on orthogonalised (Löwdin) atomic orbitals, in second variation, and positive where parallel to the atom's spin.", "The anisotropy field 2|K|/M would be 0.223 T and the hardness 0.49, but no field, magnetic hardness or energy product is given as a value, since K's sign isn't settled.", "The elements' parts nearly cancel, so second variation may be far off a self-consistent result.", "The dipolar part is summed over the spin density of the run without spin–orbit coupling. It leaves out each atom's field on itself, taking an atom to be all the points that lie nearest to it. With touching spheres as the atoms, it would be −0.030 meV per magnetic atom, in place of −0.029.", "In its projected form, r²SCAN sees the spin density only along the direction that is being tested, so a tilt of the spins away from that direction has no exchange field.", "The finest k-mesh has 3,456 points. The directions' energies are summed on it by tetrahedra, which have no smearing but converge more slowly with the k-mesh. The density, the spin and orbital moments and the elements' shares have a Gaussian smearing of 0.1 eV. The PAW data and the cutoff, of 528 eV, are the defaults of the DFT code."]}, "run_times": {"this_property": ["r²SCAN single point (8 atoms, 432 k-points, spin-polarised): 29 s on 4 vCPUs (Intel Xeon).", "NumPy and SciPy, dipolar sum over the spin density: 5 s on 4 vCPUs (Intel Xeon).", "r²SCAN single point with force-theorem magnetic anisotropy, continued from the converged state (8 atoms, 432 k-points, 3,456-point k-mesh for the non-self-consistent bands, spin-polarised): 4.5 min on 4 vCPUs (Intel Xeon).", "Together these used 20 vCPU-minutes."]}}